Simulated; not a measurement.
{"formula": "ScNi2Rh", "space_group": "P4/mmm", "property": "optical response and colour of a metal", "method": {"name": "r²SCAN", "program": "dft", "known_error": "In our tests on 21 metals, its reflectance near 633 nm missed the measured one by 4 percentage points in the median, but by 19 to 28 in copper, TiN and AuAl₂, and in an earlier test by 38 in VN."}, "notes": ["The spectrum is that of independent particles, without local fields or spin–orbit coupling. The free electrons' damping isn't calculated, but taken as 0.1 eV. The transitions between bands are smeared by 0.1 eV, and their lifetimes, which would smooth peaks and dips, are left out.", "A reflectance is a flat surface's at normal incidence, and the colour is that of its mirror reflection in daylight. They and ε are means over polarisations. The film is free-standing and has that mean ε, and the sunlight is AM1.5G. The sphere is far smaller than the wavelength, and a value for a range is a mean over photon energy. The dip is the lowest clear local minimum from 390 to 750 nm, and its place is only rough.", "These are the figures of the magnetic order that is given, and can change much with that order. The plasma energy and colour can be far off if the moments are false.", "The lowest plasmon is taken as the first energy at which ε₁ rises through zero with an ε₂ under 2, or under 5 if that zero is sharp. The strongest peak of energy loss can lie far higher. Over 8 eV ε₁ often grazes zero, so the plasmon can be many eV wide, and another zero could have counted. Its energy hasn't been tested against measurement.", "The remaining notes are on the crystal's structure and ground state.", "r²SCAN can give a metal moments that are too large, or that the real one lacks, and can choose the wrong order."], "values": {"unscreened_plasma_energy_of_free_electrons_eV": 4.67, "polarisation_of_plasmon_and_onset": "none, as they are those of the mean ε", "lowest_plasmon_eV": 11.44, "interband_onset_eV": null, "reflectance_percent": {"450 nm": 59, "550 nm": 55, "633 nm": 54, "650 nm": 53}, "permittivity_at_633_nm": {"ε1": 7.4, "ε2": 25}, "dip_in_reflectance": {"wavelength_nm": 700, "reflectance_percent": 52}, "interband_ε2": {"0.5 eV": 22, "0.75 eV": 34, "1 eV": 42, "1.25 eV": 33, "1.5 eV": 22, "2 eV": 25, "3 eV": 22, "5 eV": 9.2}, "colour_CIELAB": {"L*": 79, "a*": 0, "b*": -4, "C*": 4}, "sunlight_absorbed_by_an_opaque_piece_percent": 41, "daylight_through_a_10_nm_film_percent": 17, "width_of_hyperbolic_range_eV": 0.0, "absorption_of_a_small_sphere_in_water_um2_per_um3": {"400 to 700 nm": 10, "700 to 1350 nm": 4.8}, "mean_interband_ε2_from_800_to_2500_nm": 33}, "structure": {"cell": {"a": 3.722, "c": 3.844}, "sites": [["Sc", "1a", 0, 0, 0], ["Ni", "2e", 0, 0.5, 0.5], ["Rh", "1c", 0.5, 0.5, 0]], "relaxed_in": "r²SCAN", "starting_structure": "a calculated one from the Alexandria database"}, "ground_state": {"method": "r²SCAN", "program": "dft", "energy_above_hull_meV_per_atom": 60, "magnetic_order": "ferromagnetic"}, "notes_on_the_results": {"notes": ["The free electrons' plasma energy is 4.67 eV (4.6 across c and 4.8 along c). The mean ε₁ first rises through zero at 0.69 eV, but with an ε₂ of 38 that is too damped to count as a plasmon. The lowest zero that is sharp, or has little loss, is the plasmon at 11.44 eV.", "Up to 8 eV, the mean ε₂ of the transitions between bands has local peaks of 43 at 1.0 eV and 28 at 2.5 eV. It is already over 1 at 0.3 eV, the lowest energy that is looked at, so no onset is given. A clear window, in which it stays under 1 just above the plasmon, is looked for only where the plasmon lies under 5 eV.", "The absorption of a small sphere of it in water has no strong, clear peak between 0.5 and 5 eV, but rises to 59 μm² per μm³ by 5 eV. The sphere's plasmon needs ε₁ near −3.5 and a small ε₂.", "From 1.36 eV to 1.67 eV, ε₁ is negative for one polarisation and positive for another, and that is the widest of several such stretches. But to count as hyperbolic it has to be larger in size than ε₂ in both, and no such range is 0.05 eV wide. Within that stretch it comes nearest at 1.50 eV, where ε is 6.5 + 22i across c and −7.3 + 25i along c."]}, "run_times": {"this_property": ["r²SCAN single point with independent-particle optics (4 atoms, 3,888 k-points, 972-point k-mesh for the optics, 71 bands, k·p interpolation between the k-points, spin-polarised): 91 s on 4 vCPUs (AMD EPYC)."]}}